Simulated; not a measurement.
{"series": "CCHCHCCO*, on the clean faces of conductors", "what_changes": "the face", "about": "These values are gathered from the members' own records, and the series may have further members that aren't given here. A pair of members is compared in the methods that have both. The methods disagree on it if two put it in opposite orders, each by more than any stated margin, and it's otherwise too close to tell if one is within that margin. Signs are counted likewise. A percentage is null where the mean size is within the margin. Agreement between methods doesn't show that they're right.", "quantities": [{"quantity": "the energy of 5 CH4(g) + H2O(g) → CCHCHCCO* + 10 H2(g), in eV", "methods_and_checks": ["Plane-wave PAW DFT. rev-vdW-DF2 made the structures and vibrations, from starts that learned potentials proposed, and r²SCAN+rVV10, optB88-vdW and RPBE are single points on those structures. optB88-vdW is close kin to rev-vdW-DF2, so their agreement shows little, and RPBE has no dispersion, so it binds large fragments too weakly. A star marks what is adsorbed. Each fragment is alone in its cell on a clean face, where a film that grows is crowded and rough. Energies are electronic, with no zero-point energy unless they say so. Against 9 binding energies of H, O and small molecules on Ru, Rh and Ir, derived from measurements, the mean absolute error was 0.33 eV (29% of the mean size) in rev-vdW-DF2, 0.49 (43%) in r²SCAN+rVV10, 0.33 (29%) in optB88-vdW and 0.29 (25%) in RPBE. In rev-vdW-DF2, all of them were too strong. RPBE's error is mostly that of NH₃ and two alkanes, which it binds too weakly or not at all. In rev-vdW-DF2, 7 differences between them of over 0.2 eV (0.61 on average) were 25% off, and 100% had the right sign. So rev-vdW-DF2 missed our pass mark (0.2 eV and 25%, with differences under 50% off and 85% right in sign). Trends between faces are barely tested. No measured case had a halogen, a precursor or a large ligand, or was on Mo or a compound."], "members": [{"member": "Pt(111)", "rev-vdW-DF2": 5.95, "r²SCAN+rVV10": 6.48, "optB88-vdW": 6.0, "RPBE": 7.78}, {"member": "Rh(211)", "rev-vdW-DF2": 5.27, "r²SCAN+rVV10": 5.84, "optB88-vdW": 5.36, "RPBE": 7.28}], "agreement": {"margin": 0.05, "all methods but RPBE": {"on_each_member's_sign": {"agree": 2, "disagree": 0}, "on_each_pair's_order": {"agree": 1, "disagree": 0}}, "all methods": {"on_each_member's_sign": {"agree": 2, "disagree": 0}, "on_each_pair's_order": {"agree": 1, "disagree": 0}}, "r²SCAN+rVV10 against rev-vdW-DF2": {"on_each_member's_sign": {"agree": 2, "disagree": 0}, "on_each_pair's_order": {"agree": 1, "disagree": 0}, "mean_difference": 0.55, "mean_absolute_difference_as_percent_of_the_mean_size": 9.8, "mean_absolute_difference_in_changes_between_members_as_percent_of_their_mean_size": 5.9}, "optB88-vdW against rev-vdW-DF2": {"on_each_member's_sign": {"agree": 2, "disagree": 0}, "on_each_pair's_order": {"agree": 1, "disagree": 0}, "mean_difference": 0.07, "mean_absolute_difference_as_percent_of_the_mean_size": 1.2, "mean_absolute_difference_in_changes_between_members_as_percent_of_their_mean_size": 5.9}, "RPBE against rev-vdW-DF2": {"on_each_member's_sign": {"agree": 2, "disagree": 0}, "on_each_pair's_order": {"agree": 1, "disagree": 0}, "mean_difference": 1.92, "mean_absolute_difference_as_percent_of_the_mean_size": 34.2, "mean_absolute_difference_in_changes_between_members_as_percent_of_their_mean_size": 26.5}}}]}